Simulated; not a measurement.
{"formula": "Sb2S3", "space_group": "Pnma", "property": "the optical frequencies, with the atoms that move in each", "method": {"name": "lattice dynamics at Γ, starting from the crystal as relaxed in vdW-DF2", "program": "VASP 6.6.1", "run_in": "vdW-DF2", "as_run": ["VASP calculated the vibrations at Γ from displacements in vdW-DF2, for the relaxed crystal."], "in_general": "The harmonic frequencies at the zone centre of the primitive cell are calculated in the ground state's own method and magnetic order, for a metal or an insulator. They leave out the longitudinal shift, anharmonicity and the rest of the zone, so they can't show that a crystal is stable. Against 15 or more crystals' measurements, r²SCAN's and HSE06's highest frequency was typically 2 or 3% off, more if soft. Our DFT code gives the force constants, or VASP the forces on displaced atoms, from which our own scripts take them. The scripts impose the crystal's symmetry and the acoustic sum rule, and find the modes."}, "notes": ["VASP calculated the vibrations at Γ from displacements in vdW-DF2, for the relaxed crystal."], "caution": "Some of these results are doubtful; see the notes after them.", "values": {"lowest_optical_vibration_at_Γ_in_cm⁻¹": 9, "highest_vibration_at_Γ_without_the_longitudinal_shift_in_cm⁻¹": 304}, "structure": {"cell": {"a": 12.108, "b": 4.009, "c": 11.822}, "sites": [["Sb", "4c", 0.0364, 0.25, 0.1731], ["Sb", "4c", 0.3578, 0.25, 0.9629], ["S", "4c", 0.0499, 0.25, 0.6214], ["S", "4c", 0.2031, 0.25, 0.3117], ["S", "4c", 0.3759, 0.25, 0.5619]], "relaxed_in": "vdW-DF2", "starting_structure": "a measured one from the Crystallography Open Database"}, "notes_on_the_results": {"notes": ["Optical vibrations at Γ in cm⁻¹, each with the element that has the largest share of its kinetic energy: 9 (84% Sb), 22 (98% Sb), 25 (98% Sb), 28 (71% Sb), 29 (85% Sb), 38 (73% Sb), 38 (83% Sb), 39 (85% Sb), 45 (86% Sb), 51 (88% Sb), 51 (89% Sb), 52 (72% Sb), 61 (78% Sb), 63 (81% Sb), 71 (62% Sb), 76 (79% Sb), 80 (59% Sb), 85 (68% S), 90 (78% S), 93 (82% Sb), 99 (81% Sb), 107 (59% S), 107 (84% Sb), 109 (79% Sb), 110 (67% S), 134 (94% S), 136 (92% S), 157 (100% S), 159 (99% S), 161 (95% S), 161 (94% S), 171 (93% S), 174 (93% S), 176 (98% S), 177 (99% S), 185 (91% S), 185 (90% S), 189 (82% S), 189 (82% S), 195 (94% S), 196 (94% S), 213 (86% S), 215 (87% S), 224 (85% S), 226 (85% S), 234 (83% S), 239 (86% S), 254 (83% S), 266 (86% S), 268 (89% S), 273 (85% S), 274 (86% S), 280 (85% S), 281 (83% S), 281 (84% S), 294 (79% S), 304 (79% S). In a polar crystal these are the transverse frequencies.", "The lowest frequency is too near zero to tell whether the crystal would distort, since for such a vibration a real one under 20 cm⁻¹ can't be told from an imaginary one.", "Each element's frequency in cm⁻¹, if one of its atoms moved in every primitive cell, all in step, with the other atoms held, as a root mean square over sites and directions: Sb 109 and S 197. The root mean square of all the frequencies at Γ, with the three acoustic ones as zero, is 167 cm⁻¹."], "on_the_method": {"caveats": ["The lowest frequency is too near zero to tell whether the crystal would distort, since for such a vibration a real one under 20 cm⁻¹ can't be told from an imaginary one."]}}, "run_times": {"this_calculation": ["VASP, vdW-DF2 forces in one displaced cell for Γ phonons, 40 runs (20 atoms): from 5.0 min (40 k-points) to 33 min (162 k-points) on 16 vCPUs, summing to 7.7 h."]}}